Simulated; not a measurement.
{"formula": "SrZnOTe", "space_group": "P2_12_12_1", "property": "orbital make-up of the electronic states", "method": {"name": "r²SCAN, with Löwdin's projections of the states", "program": "our DFT code", "known_error": "In our tests on 61 crystals, our DFT code and VASP agreed within 0.05 eV on a centre and 1 point on a share nine times in ten, but another choice of orbitals often changes a share by 10 to 60% of itself, and typically moves a centre by 0.1 eV, or by 0.3 for an early metal's d and 0.7 for a metal's p."}, "notes": ["Our DFT code projects the states on free atoms' orbitals, made orthogonal by Löwdin's method, and our own script averages over energy, so counts and shares are approximate.", "A shell's centre is the mean energy of the middle 80% of its filled states, over all its element's atoms, and its marks are the means around their 10% and 90% points. Its count includes its share of the bonds, so a formally empty shell has one too.", "What a shell has below the lowest energy that is counted, as in the 2s bands of N, O and F, is left out, so its count can be short.", "In our tests against measurement (in arXiv:1505.05245 and arXiv:2007.11150), r²SCAN put the d states of Zn and Cd 1.6 to 3.2 eV too high.", "Energies are from the valence-band top, and states are counted down to −12 eV, or −17 for Zn 3d and Te 5s. A shell may have gaps between its marks, so its centre is a mean and needn't be a level. Weight in a distant band can pull a mark far out, and the centre too.", "The shares of the highest filled and the lowest empty state are means over any states that are degenerate with them. Those within 0.3 eV can differ, since a flatter band nearby can outweigh that state.", "The empty d shell of Sr is projected on for the shares, and not for the counts.", "The d shell of Sr is wide enough to take in part of the neighbours' states, so its weight in the filled states can be too high.", "These states are calculated without spin–orbit coupling, which would split Te 5p.", "The remaining notes are on the crystal's structure and ground state.", "The gap in r²SCAN is typically 20 to 30% too narrow, by our tests.", "With spin–orbit coupling a gap in r²SCAN is usually too narrow, so it needn't be nearer the real one than the gap without."], "caution": "Some of these results are doubtful; see the notes after them.", "values": {"filled_shells": {"Zn 3d": {"electrons_per_atom": 9.9, "centre_eV": -6.08, "lower_mark_eV": -6.6, "upper_mark_eV": -5.0}, "O 2p": {"electrons_per_atom": 5.4, "centre_eV": -2.81, "lower_mark_eV": -5.8, "upper_mark_eV": -1.2}, "Te 5s": {"electrons_per_atom": 1.9, "centre_eV": -10.17, "lower_mark_eV": -10.5, "upper_mark_eV": -8.3}, "Te 5p": {"electrons_per_atom": 5.2, "centre_eV": -1.43, "lower_mark_eV": -3.7, "upper_mark_eV": -0.2}}, "shares_within_0.3_eV_of_the_valence_band_top_percent": {"Te 5p": 77, "O 2p": 10, "Sr 4d": 7, "Zn 3d": 2, "the rest": 3}, "shares_within_0.3_eV_of_the_conduction_band_bottom_percent": {"Te 5s": 17, "Te 5p": 9, "Sr 4d": 4, "O 2p": 4, "the rest": 66}, "shares_of_the_highest_filled_state_percent": {"Te 5p": 76, "O 2p": 15, "Zn 3d": 4, "Sr 4d": 3, "the rest": 3}, "shares_of_the_lowest_empty_state_percent": {"Te 5s": 20, "Te 5p": 4, "Sr 4d": 3, "O 2p": 3, "the rest": 70}}, "structure": {"cell": {"a": 6.244, "b": 7.446, "c": 7.952}, "sites": [["Sr", "4a", 0.0867, -0.0051, 0.3039], ["Zn", "4a", 0.0966, 0.314, 0.5937], ["O", "4a", 0.1051, 0.7645, 0.089], ["Te", "4a", 0.0914, 0.6729, 0.6324]], "relaxed_in": "r²SCAN", "starting_structure": "a calculated one from the Open Quantum Materials Database"}, "ground_state": {"method": "r²SCAN", "program": "our DFT code", "energy_above_hull_meV_per_atom": 65, "magnetic_order": "none"}, "notes_on_the_results": {"notes": ["The rest of the states lies in shells that aren't named, such as most elements' outer s, or in no orbital, as between the atoms. At the conduction-band bottom it is so large that the named shells are a poor description. Most metals' empty p shells aren't projected on, so their neighbours' counts and shares take in part of that weight.", "The remaining notes are on the crystal's structure and ground state.", "Another structure of this formula, one from OQMD in space group P6_3mc, lies 53 meV per atom below the crystal."]}, "run_times": {"this_property": ["Our DFT code, r²SCAN single point with density of states, 2 runs (16 atoms, 4×4×4 k-mesh, 504-point k-mesh for the density of states): 93 s to 1.8 min each on 16 vCPUs (Intel Xeon).", "Of these, the runs added for the analysis of the shells (methods run: r²SCAN) used 25 vCPU-minutes.", "Of these, the runs added for the analysis of the band edges (methods run: r²SCAN) used 29 vCPU-minutes.", "A calculation may also rest on runs that weren't added for it."]}}